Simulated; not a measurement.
{"formula": "Sc5SiO5", "space_group": "C2/m", "property": "surface energy and work function", "of": {"face": "(2 0 -1)", "terminations": ["Sc2O3, with Sc at 2.00 Å beneath it as cut", "Sc, with O at 0.12 Å beneath it as cut"]}, "method": {"name": "r²SCAN on a slab", "program": "dft", "known_error": "In our r²SCAN tests, work functions were 0.2 eV too low on average and up to 0.7 (37 faces of 16 crystals), and five elements' mean surface energies within 21% of measurement; compounds' are untested."}, "notes": ["The surface stress is rough: in our test on one face of a metal, it went from 0.8 to 1.9 N/m with the mesh and the thickness.", "The cut breaks 9.7 Sc–O (2.03 to 2.55 Å) and 3.2 Sc–Si (2.54 Å) bonds per nm², for the two new faces together.", "The slab's two sides differ, so its energy and stress are their means, and any pair of numbers is in the order of the terminations.", "The slab is bare and stoichiometric. A learned potential (PET-OMat) chose its cut and starting positions, from which r²SCAN relaxed it, with its middle held. A reconstruction may have been missed, and no other thickness was tried."], "caution": "Some of these results are doubtful; see the notes after them.", "structure": {"cell": {"a": 11.006, "b": 4.728, "c": 6.757, "beta": 116.22}, "sites": [["Sc", "2a", 0, 0, 0], ["Sc", "4i", 0.2799, 0, 0.6656], ["Sc", "4i", 0.3526, 0, 0.2025], ["Si", "2b", 0, 0.5, 0], ["O", "2d", 0, 0.5, 0.5], ["O", "4i", 0.1721, 0, 0.8433], ["O", "4i", 0.2025, 0, 0.3225]], "relaxed_in": "r²SCAN", "starting_structure": "a guess, made by putting other elements into a known structure and scaling its cell", "slab": {"atoms": 33, "thickness_A": 15.2, "surface_cell": {"a": 4.73, "b": 6.98, "gamma": 70.2}}}, "values": {"mean_surface_energy_J_per_m2": null, "work_function_eV": [2.08, 4.11], "mean_tensile_surface_stress_averaged_over_directions_N_per_m": 2.9, "outer_atoms_move_out_from_slab_middle_A": [{"Sc": 0.13, "O": {"least": -0.04, "greatest": 0.44}}, {"Sc": -0.71}]}, "ground_state": {"method": "r²SCAN", "program": "dft", "energy_above_hull_meV_per_atom": 429, "magnetic_order": "none"}, "notes_on_the_results": {"notes": ["Relaxed in a learned potential, the crystal would itself distort in this face's cell. That may have lowered the surface energy by up to 0.23 J/m², so it isn't given as a value. The slab's free planes may have distorted too, so its other values are less sure.", "Relaxing forms new Sc–O bonds of 2.03 Å in place of severed ones.", "Another cut of this face, which the learned potential puts about as low or lower, wasn't calculated to the end or failed a check.", "The remaining notes are on the crystal's structure and ground state.", "The crystal's relaxation moved far from the starting structure."]}, "run_times": {"this_property": ["The learned potential PET-OMat, first guess at the structure, which DFT may not use (11 atoms): 9 s on 4 vCPUs (AMD EPYC).", "The learned potential PET-OMat, screening and relaxations of candidate slabs, 3 runs (at most 112 atoms): from 2.9 min (1 face) to 9.7 min (15 faces) on 16 vCPUs (AMD EPYC), summing to 16 min.", "r²SCAN relaxation in a fixed cell, 5 runs (cell with vacuum): from 67 s (55 atoms, 24 k-points, 7 steps) to 6.1 min (66 atoms, 24 k-points, 6 steps) on 16 vCPUs (Intel Xeon), summing to 13 min.", "r²SCAN single point, 10 runs: from 29 s (11 atoms, 1,280 k-points) to 4.0 min (66 atoms, 48 k-points, cell with vacuum) on 16 vCPUs, summing to 17 min.", "Together these used 12 vCPU-hours.", "These runs were for 5 cuts of its faces together."]}}